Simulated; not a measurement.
{"formula": "KY(BH4)4", "space_group": "Cmcm", "property": "Seebeck coefficient against doping and temperature", "of": {"carriers": "holes"}, "method": {"name": "Boltzmann equation at a constant relaxation time, on HSE06's bands with spin–orbit coupling, as our own script fitted them to its levels and r²SCAN's", "program": "The DFT code and BoltzTraP2 26.3.1", "known_error": "In our only tests with gaps over 1 eV in r²SCAN, on three oxides and TiCoSb, whose gaps reach 2.2 eV, it fell short of all 14 measured coefficients, typically by a third. Our checks add no k-points between the lines that a note describes, so a value can occasionally be off by several times what they show, above all where many bands cross near an edge, as in a supercell."}, "notes": ["Each mass is that of one parabolic band with as many holes and the same conductivity or Seebeck coefficient.", "The values without an axis are for grains of all orientations side by side.", "While one sign of carrier conducts, the coefficient depends on how the relaxation time changes with energy, and not on its length. The second set of values has scattering in proportion to the density of states, which in doped crystals missed measurements by more, nearly always falling short, and sometimes had the wrong sign.", "Doping only moves the Fermi level in the static crystal's bands, which is crude at 10²¹ per cm³. Phonon drag and polarons are left out, and whether the crystal can be so doped or so heated isn't calculated.", "The remaining notes are on the crystal's structure and ground state.", "The gap in r²SCAN is typically 20 to 30% too narrow, by our tests."], "caution": "Some of these results are doubtful; see the notes after them.", "values": {"net_doping_per_cm3": [1e+18, 1e+19, 1e+20, 1e+21], "seebeck_coefficient_microvolt_per_K": {"300 K": [689, 492, 301, 138], "600 K": [788, 590, 392, 200], "900 K": [828, 629, 431, 234]}, "seebeck_coefficient_with_scattering_by_density_of_states_microvolt_per_K": {"300 K": [580, 383, 191, 48], "600 K": [705, 507, 310, 128], "900 K": [769, 571, 373, 182]}, "seebeck_coefficient_by_axis_microvolt_per_K": {"a": {"300 K": [663, 466, 278, 154], "600 K": [790, 592, 395, 207], "900 K": [825, 627, 429, 231]}, "b": {"300 K": [688, 490, 296, 113], "600 K": [765, 567, 369, 173], "900 K": [808, 610, 411, 214]}, "c": {"300 K": [707, 509, 317, 144], "600 K": [798, 600, 402, null], "900 K": [null, null, null, null]}}, "conductivity_over_relaxation_time_1e18_per_ohm_m_s": {"300 K": [0.0063, 0.063, 0.6, 4.7], "600 K": [0.0036, 0.036, 0.35, 3.1], "900 K": [0.0025, 0.025, 0.25, 2.3]}, "conductivity_over_relaxation_time_by_axis_1e18_per_ohm_m_s": {"a": {"300 K": [0.0055, 0.054, 0.5, 3.3], "600 K": [0.0029, 0.029, 0.29, 2.6], "900 K": [0.002, 0.02, 0.2, 1.9]}, "b": {"300 K": [0.0049, 0.049, 0.47, 3.7], "600 K": [0.0025, 0.025, 0.24, 2.0], "900 K": [0.0015, 0.015, 0.15, 1.4]}, "c": {"300 K": [0.0086, 0.086, 0.84, 7.2], "600 K": [0.0054, 0.054, 0.53, null], "900 K": [null, null, null, null]}}, "fermi_level_below_the_valence_band_top_eV": {"300 K": [-0.14, -0.08, -0.02, 0.06], "600 K": [-0.36, -0.24, -0.12, 0.01], "900 K": [-0.6, -0.42, -0.24, -0.05]}, "conductivity_mass_in_electron_masses": {"300 K": [4.5, 4.5, 4.7, 6.0], "600 K": [7.8, 7.8, 8.0, 9.0], "900 K": [11, 11, 11, 12]}, "seebeck_mass_in_electron_masses": {"300 K": [4.6, 4.6, 4.8, 5.5], "600 K": [4.9, 4.9, 4.9, 4.8], "900 K": [4.4, 4.4, 4.4, 4.3]}, "highest_power_factor_over_relaxation_time_1e10_W_per_m_K2_s": {"300 K": 9.2, "600 K": 13, "900 K": 13}, "doping_at_that_power_factor_per_cm3": {"300 K": 8e+20, "600 K": 1e+21, "900 K": 1e+21}, "seebeck_coefficient_at_that_power_factor_microvolt_per_K": {"300 K": 156, "600 K": 200, "900 K": 234}, "gap_of_these_bands_eV": 7.32}, "structure": {"cell": {"a": 8.332, "b": 12.536, "c": 9.647}, "sites": [["K", "4a", 0, 0, 0], ["Y", "4c", 0, 0.3638, 0.25], ["B", "8f", 0, 0.2552, 0.0373], ["B", "8g", 0.2403, 0.4817, 0.25], ["H", "8f", 0, 0.2055, 0.5686], ["H", "8f", 0, 0.3516, 0.013], ["H", "8g", 0.1456, 0.04, 0.25], ["H", "8g", 0.2206, 0.8868, 0.25], ["H", "16h", 0.1192, 0.2367, 0.11], ["H", "16h", 0.1561, 0.4971, 0.1473]], "relaxed_in": "r²SCAN", "starting_structure": "a calculated one from the Materials Project"}, "ground_state": {"method": "r²SCAN", "program": "dft", "energy_above_hull_meV_per_atom": 6, "magnetic_order": "none"}, "notes_on_the_results": {"notes": ["The bands are r²SCAN's, corrected by a fit to HSE06's own levels at 43 k-points. Near the edges the fit misses a point that is left out of it by about 2 meV, on average.", "The bands have a gap of 7.32 eV, against a gap of 6.51 eV in r²SCAN with spin–orbit coupling.", "Within 0.3 eV of their top, the valence bands have maxima at the zone-boundary point k = (0, 1, 0) (one valley), at the zone-boundary point k = (0, 1, 0) (one valley, 0.08 eV lower), at the zone-boundary point k = (0, 0, 0.5) (one valley, 0.11 eV lower), at the zone-boundary point k = (0, 1, 0) (one valley, 0.15 eV lower) and further off at other points. Here k is in the reciprocal axes of the conventional cell. Valleys with a barrier of under 15 meV between them count as one. Where two bands cross, the interpolation can make the crossing look like a valley.", "The sums count the calculated bands' states within 1.2 eV of the band edges, with BoltzTraP2's limit on the Fermi function's argument (fd._FD_XMAX) set to 60. For the second set, our script finds the mean squared velocity at each energy in bins of 0.005 meV, on up to eight randomly shifted k-meshes.", "BoltzTraP2 interpolated the bands from 223 k-points that symmetry leaves distinct, and misses further points near the edges by about 1 meV. The crystal's lattice planes lie up to 9.6 Å apart, so each k-point near a band edge was put on a line of 12 across the zone, at right angles to those planes. As a check, the sums were repeated with lines of half as many, and with a Fourier series that is smoother from one line to the next, each time with other random shifts. That changes the given tables of Seebeck coefficients and conductivities by 5% or less, with a coefficient's size taken as at least 86 μV/K and at most 500. Any that it changes by over 5%, or doesn't give, is null, as is an axis's coefficient wherever its conductivity is. So is any mass or power factor that rests on one, or itself changes by over 10%, or whose best doping isn't settled.", "The highest power factor is sought among the dopings of 10¹⁷ to 10²¹ per cm³ that give the coefficient the carriers' own sign, and leave the Fermi level within 0.5 eV of the gap. At 600 and 900 K it is still rising at one of those limits."]}, "run_times": {"this_property": ["r²SCAN+SOC single point with band energies, 5 runs (44 atoms, 3×3×3 k-mesh): from 6 s (bands at 3 k-points) to 62 s (bands at 88 k-points) on 16 vCPUs, summing to 2.6 min.", "Gaussian-process model of a hybrid's correction to the bands, 3 runs: 1 to 2 s each on 4 vCPUs (AMD EPYC), summing to 5 s.", "HSE06+SOC single point with band energies, 2 runs (44 atoms, 8 k-points, light settings): 80 s (bands at 17 k-points) and 4.0 min (bands at 21 k-points) on 16 vCPUs.", "r²SCAN+SOC single point with band energies, 2 runs (44 atoms, 3×3×3 k-mesh, bands at 71 k-points): 43 s to 2.1 min each on 16 vCPUs (Intel Xeon).", "BoltzTraP2, band interpolation and Boltzmann transport, 3 runs (44 atoms, 29 bands): from 34 s to 41 s (both of those: 223 irreducible k-points) on 4 vCPUs (AMD EPYC), summing to 1.9 min.", "BoltzTraP2, band interpolation and search for valleys (44 atoms, 29 bands, 87 irreducible k-points): 3 s on 4 vCPUs (AMD EPYC).", "Together these used 3.0 vCPU-hours."]}}